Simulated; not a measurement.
{"formula": "HfFeNiAl", "space_group": "F-43m", "property": "orbital make-up of the electronic states", "method": {"name": "r²SCAN, with Löwdin's projections of the states", "program": "our DFT code", "known_error": "In our tests on 61 crystals, our DFT code and VASP agreed within 0.05 eV on a centre and 1 point on a share nine times in ten, but another choice of orbitals often changes a share by 10 to 60% of itself, and typically moves a centre by 0.1 eV, or by 0.3 for an early metal's d and 0.7 for a metal's p."}, "notes": ["Our DFT code projects the states on free atoms' orbitals, made orthogonal by Löwdin's method, and our own script averages over energy, so counts and shares are approximate.", "A shell's centre is the mean energy of the middle 80% of its filled states, over all its element's atoms, and its marks are the means around their 10% and 90% points. Its count includes its share of the bonds, so a formally empty shell has one too.", "Energies are from the Fermi level, and states are counted down to −12 eV, or −17 for Hf 5d and Al 3p. A shell may have gaps between its marks, so its centre is a mean and needn't be a level. Weight in a distant band can pull a mark far out, and the centre too.", "Densities of states are of both spins, and are converged to about 5%, except beside narrow peaks and in dips. Those at the Fermi level are averaged over about 0.1 eV, so beside a steep edge they take in its tail.", "The rest of the states lies in shells that aren't named, such as most elements' outer s, or in no orbital, as between the atoms. Most metals' empty p shells aren't projected on, so their neighbours' counts and shares take in part of that weight.", "These states are calculated without spin–orbit coupling, which would split Hf 5d.", "The remaining notes are on the crystal's structure and ground state.", "r²SCAN puts the magnetic metals Cr, Fe and Co too low in energy beside many of their compounds, so one that has been made can seem unstable, most of all where that element is among its competing phases.", "r²SCAN can give a metal moments that are too large, or that the real one lacks, and can choose the wrong order."], "structure": {"cell": {"a": 6.053}, "sites": [["Hf", "4a", 0, 0, 0], ["Fe", "4c", 0.25, 0.25, 0.25], ["Ni", "4d", 0.75, 0.75, 0.75], ["Al", "4b", 0.5, 0.5, 0.5]], "relaxed_in": "r²SCAN", "starting_structure": "a calculated one from the Open Quantum Materials Database"}, "values": {"filled_shells": {"Hf 5d": {"electrons_per_atom": 3.2, "centre_eV": -2.71, "lower_mark_eV": -5.5, "upper_mark_eV": -0.7}, "Fe 3d": {"electrons_per_atom": 7.0, "centre_eV": -1.5, "lower_mark_eV": -3.4, "upper_mark_eV": -0.5}, "Ni 3d": {"electrons_per_atom": 8.8, "centre_eV": -2.45, "lower_mark_eV": -3.6, "upper_mark_eV": -1.2}, "Al 3p": {"electrons_per_atom": 2.5, "centre_eV": -3.23, "lower_mark_eV": -5.8, "upper_mark_eV": -0.9}}, "states_at_the_fermi_level_per_eV_per_atom": 0.42, "mean_states_per_eV_per_atom_in_ranges_from_the_fermi_level": {"−1.5 to 0 eV": 1.12, "−0.3 to 0 eV": 0.58, "0 to 0.3 eV": 0.4, "0 to 1.5 eV": 0.47}, "shares_at_the_fermi_level_percent": {"Fe 3d": 34, "Ni 3d": 23, "Hf 5d": 21, "Al 3p": 12, "the rest": 10}, "states_at_the_fermi_level_per_eV_per_atom_of_its_element": {"Hf 5d": 0.36, "Fe 3d": 0.58, "Ni 3d": 0.39, "Al 3p": 0.21}}, "ground_state": {"method": "r²SCAN", "program": "our DFT code", "energy_above_hull_meV_per_atom": 88, "magnetic_order": "antiferromagnetic"}, "notes_on_the_results": {"notes": ["Within 1.5 eV of the Fermi level the density of states, per eV and atom and averaged over about 0.1 eV, is highest (1.67) at −0.65 eV. Within 1.5 eV of the Fermi level it is lowest (0.36) at +0.95 eV."]}, "run_times": {"this_property": ["Our DFT code, r²SCAN single point with density of states (8 atoms, 384 k-points, 2,475-point k-mesh for the density of states, spin-polarised): 1.7 min on 16 vCPUs (AMD EPYC)."]}}